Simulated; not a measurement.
{"formula": "MgIn2SnAs4", "space_group": "I-42m", "property": "doping limits", "method": {"name": "r²SCAN+rVV10 supercells of the charged native defects, at one k-point, corrected for their size, and set against HSE06's band edges", "program": "VASP 6.6.1, with our DFT code for the band edges and the permittivity, and pydefect 0.10.1 for the correction", "known_error": "Where two crystals' limits differed by 0.75 eV or more, the one with the lower value had reached the higher measured carrier density in 26 of 26 p-type pairs, mostly against three oxides, and 36 of 47 n-type ones, and in wide gaps the limits can be too hopeful by 0.7 eV or more."}, "notes": ["The limits are from vacancies of Mg, In, Sn and As; interstitial Mg, In, Sn and As; the antisites As on Mg, As on Sn, As on In, Mg on As, Sn on Mg, Sn on In, In on Mg, Mg on Sn, Mg on In, Sn on As, In on As and In on Sn. Net charges are in brackets, with any spin. With its electrons paired, each is taken at its usual charges, or, if it has none, at growing charges of both signs, up to one that is too great for it, and beyond 4 only as far as its ions' full charges lead. Unpaired electrons are tried where one of those states has a level for them. A listed state needn't be the defect's stable one anywhere in the gap, and at a high charge may include carriers that the host traps beside it. The supercell has 48 atoms, and its images lie 11.3 Å apart. There, at one mean-value k-point, away from Γ, VASP relaxed 85 defect structures with PBEsol, and then, with r²SCAN+rVV10, each defect's best at each charge that it held. A relaxation stops, often at its first step in the second functional, once it is predicted to gain under 4 meV more in the first or 8 meV in the second, and that gain is counted. One that runs out of steps may have up to 50 meV left. The size correction (after Kumagai and Oba) uses a static permittivity of 13.5 to 13.7 by axis.", "A limit is the Fermi level at which the first of these native defects costs nothing, and says nothing of whether a dopant dissolves or is shallow."], "caution": "The crystal's structure or ground state is in some doubt; see the notes after the results.", "structure": {"cell": {"a": 6.075, "c": 12.02}, "sites": [["Mg", "2a", 0, 0, 0], ["In", "4d", 0, 0.5, 0.25], ["Sn", "2b", 0, 0, 0.5], ["As", "8i", 0.2493, 0.2493, 0.1229]], "relaxed_in": "r²SCAN+rVV10", "starting_structure": "a calculated one, made by putting other elements into a structure from the Materials Project or the Crystallography Open Database and relaxing it with the learned potential PET-OMat"}, "values": {"host_band_gap_eV": 0.92, "p_type_limit_above_valence_band_eV": 0.53, "n_type_limit_below_conduction_band_eV": -0.19, "growth_for_these_limits": "the best for each doping"}, "ground_state": {"method": "r²SCAN+rVV10", "program": "our DFT code", "energy_above_hull_meV_per_atom": 0, "magnetic_order": "none"}, "notes_on_the_results": {"notes": ["Aligned by the mean electrostatic potential, HSE06's valence-band top lies 0.16 eV below r²SCAN+rVV10's, and its conduction-band bottom 0.13 eV above r²SCAN+rVV10's, whose gap is 0.63 eV with the supercell's settings. These values leave out spin–orbit coupling, which narrows the ground state's gap by 0.10 eV. The chemical potentials are bounded by the crystal's competing phases, calculated in our DFT code with r²SCAN+rVV10 at 0 K. Any lower form of its own formula is ignored.", "p-type limit: 0.53 eV, counted from the valence-band top into the gap. With the Fermi level there, In on Mg (+) costs nothing. This is in the growth that favours p-type doping most, with chemical potentials, counted from the elements at 0 K, of −1.26 eV for Mg, −0.66 eV for In, −0.22 eV for Sn and −0.06 eV for As, in equilibrium with solid MgSnAs₂ from the Materials Project, solid Mg₃As₂ from the Materials Project and solid MgAs₄ from the Materials Project.", "In that growth, with the Fermi level at the valence-band top, the formation energies, in the order in which the donors would pin it, are −0.53 eV for In on Mg (+), −0.51 eV for Sn on In (+), −0.61 eV for Sn on Mg (2+), 0.14 eV for interstitial Mg (2+), 0.54 eV for As on In (2+), 0.82 eV for As on Mg (3+), 0.73 eV for As on Mg (2+, spin 1/2), 0.42 eV for Sn on Mg (+, spin 1/2), 1.48 eV for interstitial In (3+), 0.52 eV for As on Sn (+), 1.87 eV for interstitial As (3+), 2.09 eV for the As vacancy (3+), 2.92 eV for interstitial Sn (4+), 2.25 eV for interstitial Sn (3+, spin 1/2), 4.00 eV for Mg on As (5+), 2.42 eV for Mg on As (3+), 0.83 eV for As on In (+, spin 1/2), 1.78 eV for interstitial Sn (2+), 1.91 eV for the As vacancy (2+, spin 1/2), 0.98 eV for As on Mg (+), 2.03 eV for interstitial As (2+, spin 1/2), 2.60 eV for Mg on As (2+, spin 1/2), 1.67 eV for the As vacancy (+), 2.15 eV for interstitial As (+), 2.24 eV for interstitial In (+), 2.75 eV for Mg on As (+) and 2.85 eV for interstitial Sn (+, spin 1/2). Where a defect costs more at a greater charge, by these energies it never takes that charge with the Fermi level in the gap. In on Mg (+) has 4 As at 2.65 Å, where Mg had 4 As at 2.60 Å.", "n-type limit: −0.19 eV, counted from the conduction-band bottom into the gap, and so inside the band. Only with the Fermi level there would Mg on In (−) cost nothing. By HSE06's edges that is too near the edge to tell whether n-type doping is hindered. This is in the growth that favours n-type doping most, with chemical potentials, counted from the elements at 0 K, of −1.40 eV for Mg, −0.69 eV for In, −0.15 eV for Sn and −0.03 eV for As, in equilibrium with solid InAs from the Materials Project, solid SnAs from the Materials Project and solid SnAs₃ (structure by analogy).", "In that growth, with the Fermi level at the conduction-band bottom, the formation energies, in the order in which the acceptors would pin it, are 0.19 eV for Mg on In (−), 0.23 eV for In on Sn (−), 0.93 eV for Mg on Sn (2−), 1.13 eV for the Mg vacancy (2−), 2.24 eV for the In vacancy (3−), 4.10 eV for the Sn vacancy (4−), 3.53 eV for the Sn vacancy (3−, spin 1/2), 2.43 eV for the In vacancy (2−, spin 1/2), 3.66 eV for the As vacancy (3−), 5.00 eV for the As vacancy (4−, spin 1/2), 2.85 eV for the As vacancy (2−, spin 1/2), 4.37 eV for interstitial As (3−), 1.50 eV for Mg on Sn (−, spin 1/2), 1.58 eV for Sn on As (−), 3.48 eV for In on As (2−), 3.73 eV for interstitial As (2−, spin 1/2), 5.70 eV for Mg on As (3−), 1.95 eV for Sn on In (−), 2.06 eV for In on Mg (−), 2.25 eV for the As vacancy (−), 2.52 eV for interstitial As (−), 5.12 eV for Mg on As (2−, spin 1/2), 3.01 eV for In on As (−, spin 1/2) and 4.21 eV for Mg on As (−). Where a defect costs more at a greater charge, by these energies it never takes that charge with the Fermi level in the gap. Mg on In (−) has 4 As at 2.58 Å, where In had 4 As at 2.64 Å.", "Interstitial In (2+) and Mg on As (4+) are left out, since each doesn't hold that charge here, and takes electrons from the valence band or from distant atoms. In on Sn (3−) and In on Sn (2−) are left out, since each doesn't hold that charge here, and gives electrons to the conduction band or to distant atoms. Whether a defect holds a charge was tested only in PBEsol or r²SCAN, so a state that is left out might be held with the Fermi level between r²SCAN's band edge and HSE06's. The n-type limit lies beyond r²SCAN's own band edge, so such a state could pin the Fermi level sooner. A hole or an electron in a wide orbital that is made of a band's own states is taken to move with that band's edge from r²SCAN to HSE06. The formation energies above include that change, which is 0.32 eV for interstitial Sn (4+), 0.16 eV for interstitial Sn (3+, spin 1/2), 0.13 eV for the As vacancy (4−, spin 1/2), 0.16 eV for the In vacancy (2−, spin 1/2), 0.13 eV for Mg on As (2−, spin 1/2), 0.16 eV for Mg on Sn (−, spin 1/2), 0.26 eV for Sn on In (−) and 0.26 eV for In on Mg (−).", "The remaining notes are on the crystal's structure and ground state.", "At its size, the gap in r²SCAN+rVV10 is typically 20 to 40% too narrow, by our tests, and can be under half the real one."]}, "run_times": {"this_property": ["Our DFT code, r²SCAN single point, 2 runs (8 atoms): 7 s (75 k-points) and 7 s (200 k-points) on 4 vCPUs.", "Our DFT code, r²SCAN single point with band energies, 3 runs (8 atoms): from 8 s (5×5×5 k-mesh, bands at 3 k-points) to 20 s (5×5×5 k-mesh, bands at 70 k-points) on 4 vCPUs, summing to 36 s.", "Our DFT code, HSE06 single point (8 atoms, 75 k-points): 20 s on 16 vCPUs (AMD EPYC).", "Our DFT code, r²SCAN DFPT Γ-point phonons, permittivity and Born charges with their ground state (8 atoms, 200 k-points, further k-points of its own for the field's response): 6 s on one H100 GPU.", "pydefect, finite-size charge corrections, 137 runs: 1 to 3 s each on 4 vCPUs, summing to 4.8 min.", "Its runs, timed or not, include those on the perfect crystal, and any on an element, but not those behind its hull of competing phases."]}}